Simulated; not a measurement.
{"formula": "Ba2TeSe", "space_group": "R-3m", "property": "large polarons", "method": {"name": "r²SCAN+rVV10, by Fröhlich's model and Feynman's solution of it, from the band masses, the Born charges and the vibrations at Γ, with the response to a field in r²SCAN", "program": "dft", "known_error": "In our tests on six simple semiconductors and halides, the electrons' coupling lay within 20% of the value that follows from measurements in five (listed by Devreese, arXiv:cond-mat/0004497) and was half of it in CuCl (whose measured phonon we took from memory), and holes, edges of d or f bands and compounds of Pb, Bi or Po weren't tested."}, "notes": ["Spin–orbit coupling is left out. Where an edge is made of the levels of Te or Se, other than s levels, it can change that carrier's mass severalfold, and the other values change with the mass.", "Masses are in electron masses, at the polar phonons' energy from each band edge, and α is the Fröhlich coupling. The model leaves out short-range forces, which can trap a carrier whatever its α.", "Here k is in the reciprocal vectors of the cell that is given.", "The remaining notes are on the crystal's structure and ground state.", "The gap in r²SCAN+rVV10 is typically 20 to 30% too narrow, by our tests.", "With spin–orbit coupling a gap in r²SCAN+rVV10 is usually too narrow, so it needn't be nearer the real one than the gap without."], "values": {"electron_frohlich_coupling": 1.89, "electron_polaron_binding_meV": 38, "electron_polaron_mass_m_e": 0.59, "hole_frohlich_coupling": 2.3, "hole_polaron_binding_meV": 46, "hole_polaron_mass_m_e": 1.1, "mean_longitudinal_polar_phonon_meV": 19}, "structure": {"cell": {"a": 4.81, "c": 23.646}, "sites": [["Ba", "6c", 0, 0, 0.2451], ["Te", "3a", 0, 0, 0], ["Se", "3b", 0, 0, 0.5]], "relaxed_in": "r²SCAN+rVV10", "starting_structure": "a calculated one from the Alexandria database"}, "ground_state": {"method": "r²SCAN+rVV10", "program": "dft", "energy_above_hull_meV_per_atom": 12, "magnetic_order": "none"}, "notes_on_the_results": {"notes": ["ε∞ is 5.14 and ε₀ is 11.6, and 1/ε∞ − 1/ε₀, as a mean over directions, is 0.109. The longitudinal polar modes that screen most lie at about 20 meV.", "Electrons, at the zone-boundary point k = (0, 0.5, 1): the conductivity mass is 0.39, and α uses ⟨√m⟩² = 0.43. Summed over the polar modes, α is 1.89, and with a mean phonon of 19 meV the length √(ħ/2mω) is 21.2 Å. The polaron is bound by 37.9 meV, and its mass is 0.59. With the band's anisotropy, the coupling is taken to add to the polaron's mass as α = 2.13 would in a round band. By direction and band, the masses run from about 0.29 to 1.3 or more, so one mass stands for them only roughly.", "Holes, at Γ: the conductivity mass is 0.68, and α uses ⟨√m⟩² = 0.64, over 2 bands. Summed over the polar modes, α is 2.30, and with a mean phonon of 19 meV the length √(ħ/2mω) is 17.5 Å. The polaron is bound by 46.3 meV, and its mass is 1.1. The bands' mixing, which is left out, would make the polaron heavier. By direction and band, the masses run from about 0.25 to 1.5 or more, so one mass stands for them only roughly."]}, "run_times": {"this_property": ["r²SCAN+rVV10 finite-difference Γ-point phonons with their ground state (4 atoms, 108 k-points): 11 s on 16 vCPUs (AMD EPYC).", "r²SCAN DFPT permittivity and Born charges with their ground state (4 atoms, 108 k-points, further k-points of its own for the field's response): 23 s on 4 vCPUs (AMD EPYC).", "r²SCAN+rVV10 single point with band energies, 2 runs (4 atoms, 64 k-points): 7 s (bands at 98 k-points) and 7 s (bands at 56 k-points) on 4 vCPUs (AMD EPYC).", "Together these used 5.4 vCPU-minutes."]}}